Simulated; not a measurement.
{"material": "amorphous Si₅₆Sr₃₅P₉ oxide", "family": "silicate glasses and oxynitrides", "design": {"base": "Si", "second": "P", "second_percent": 9, "third": "Sr", "third_percent": 35, "fourth": null, "fourth_percent": 0, "nitrogen": 0}, "nominal_atomic_percent": {"O": 62.89, "P": 3.34, "Si": 20.78, "Sr": 12.99}, "method": "One cell of this glass, which learned potentials quenched from the melt and DFT then relaxed. One cell's values scatter about the glass's. Springs kept the hot anions from pairing. So fast a quench leaves more disorder than a real glass has, and the composition may really crystallise or unmix. VASP then calculated the cells in r²SCAN+rVV10 at one k-point, without spin. A cell counts as relaxed if no force is over 0.15 eV/Å. A learned potential proposes how the ions follow a strain or a field, and directions in which it slides are pinned. That can leave one cell's modulus a fifth too high. The moduli are Voigt's averages, an upper bound. Neighbours are counted within 1.32 times the cation's usual distance to its three nearest anions, and their means are over the cations. The mean bond length averages each kind of bond's median. The formation energy is from the elements' crystals and molecules, whose runs had their own cutoff and k-meshes, with no correction. The electrons' responses are plain r²SCAN's. The spectrum is of independent electrons on a finer mesh, with the empty bands raised by HSE06's shift. Tauc's line is fitted where α is 30,000 to 200,000 per cm, and no gap is given where it ends well below the cells' lowest transitions. The index is at 633 nm, from ε∞ in a finite field, with that spectrum's dispersion.", "check_against_measurements": {"summary": "Against measurements on dense films and bulk glasses of oxides and oxynitrides, this method's mean error, and its root-mean-square error in a change, were: density 1% low and 5% (45 cases); Young's modulus 18% low and 21% (29 cases); index 1% high and 3% (34 cases); dielectric constant κ 3% low and 37% (76 cases); Tauc gap 13% low and 23% (31 cases, and 1 with no value). Over amorphous materials of all sorts, they were 1% high and 2% for 50 bond lengths, and 1% high and 13% for 53 coordination numbers. No formation energy or thermal conductivity was compared.", "properties": {"density": {"bar": "met", "least_change_taken_as_resolved": "12%"}, "Young's modulus": {"bar": "missed, with an error in a change of 21% (23% among films), against a bar of 11% and 64% for predicting no change", "least_change_taken_as_resolved": "26%"}, "refractive index": {"bar": "missed, with an error in a change of 4.1% among films, against a bar of 3.5% and 19% for predicting no change", "least_change_taken_as_resolved": "7%"}, "dielectric constant κ": {"bar": "missed, with an error in a change of 37% (45% among films), against a bar of 15% and 90% for predicting no change", "least_change_taken_as_resolved": "45%"}, "Tauc gap": {"bar": "missed, with an error in a change of 23%, against a bar of 9% and 39% for predicting no change", "least_change_taken_as_resolved": "26%"}, "mean bond length": {"bar": "missed, with an error in a change of 2.7% among films, against a bar of 2% and 22% for predicting no change", "least_change_taken_as_resolved": "4%"}, "mean coordination number": {"bar": "missed, with an error in a change of 13% (15% among films), against a bar of 10% and 69% for predicting no change", "least_change_taken_as_resolved": "17%"}}}, "atoms_in_the_cell": {"O": 63, "P": 4, "Si": 20, "Sr": 13}, "density_g_per_cm3": 3.2, "youngs_modulus_gpa": 54.799, "mean_coordination": 5.027, "mean_bond_length_angstrom": 2.07, "formation_energy_ev_per_atom": -3.068, "static_dielectric_constant": 6.835, "refractive_index": 1.584, "tauc_gap_ev": 6.502, "bulk_modulus_gpa": 38.753, "shear_modulus_gpa": 21.671, "electronic_dielectric_constant": 2.474, "hse06_gap_between_levels_at_gamma_ev": 5.505, "failures": [], "structure_from_the_learned_potential": {"cubic_cell_side_angstrom": 11.4, "positions_angstrom": {"O": [[6.733, 3.362, 3.93], [7.889, 6.49, 11.218], [2.731, 8.443, 6.259], [3.867, 10.557, 7.143], [0.349, 6.264, 2.651], [2.194, 2.822, 2.641], [10.474, 7.486, 10.951], [2.024, 7.719, 3.853], [8.334, 3.999, 10.615], [10.658, 6.072, 7.282], [6.242, 3.193, 0.635], [9.59, 10.951, 10.73], [0.369, 11.29, 6.167], [1.724, 5.174, 11.238], [8.765, 2.216, 0.949], [2.206, 6.641, 8.403], [9.004, 8.847, 3.569], [11.128, 5.289, 9.502], [1.857, 1.51, 8.072], [5.253, 0.506, 2.054], [5.214, 0.864, 9.05], [6.69, 5.306, 6.227], [11.02, 2.06, 2.137], [6.791, 2.214, 6.316], [8.412, 8.648, 9.868], [3.818, 10.58, 3.958], [10.067, 1.699, 5.972], [0.362, 9.016, 2.112], [4.786, 5.908, 4.301], [3.497, 3.005, 9.676], [10.813, 3.998, 0.416], [0.173, 4.109, 3.754], [7.411, 1.716, 10.093], [10.121, 11.358, 4.184], [1.911, 5.997, 5.84], [7.021, 7.403, 2.815], [3.657, 6.864, 10.566], [4.956, 1.384, 4.485], [0.108, 7.889, 5.756], [0.866, 3.049, 9.855], [6.492, 10.56, 3.997], [9.892, 10.207, 8.228], [9.441, 4.204, 2.596], [0.698, 1.566, 4.429], [2.108, 4.104, 7.672], [6.33, 5.305, 9.339], [8.805, 5.841, 8.848], [7.462, 10.813, 8.947], [5.462, 8.559, 6.102], [6.183, 11.07, 11.276], [3.732, 0.114, 0.192], [8.585, 8.551, 1.173], [3.942, 5.152, 1.278], [4.876, 9.483, 1.33], [2.345, 7.216, 1.417], [9.999, 5.83, 4.789], [2.093, 8.921, 9.618], [9.311, 6.562, 2.474], [4.675, 3.618, 5.613], [9.858, 3.729, 7.896], [4.226, 5.663, 7.0], [4.344, 8.259, 8.405], [8.872, 7.796, 6.375]], "P": [[8.453, 7.841, 2.607], [10.095, 5.117, 8.367], [4.946, 10.89, 0.866], [10.947, 0.712, 5.197]], "Si": [[1.13, 7.709, 2.398], [0.459, 4.387, 10.678], [10.441, 5.445, 3.217], [5.884, 2.592, 5.049], [3.09, 7.729, 9.316], [1.678, 7.592, 5.426], [8.9, 10.208, 9.503], [2.63, 5.57, 7.262], [4.168, 9.032, 6.901], [2.177, 2.897, 8.811], [6.491, 0.381, 9.807], [10.137, 6.991, 5.93], [2.974, 6.099, 0.418], [0.72, 2.67, 3.203], [5.174, 11.373, 3.667], [8.949, 7.763, 11.15], [7.578, 2.733, 11.336], [5.193, 5.21, 5.689], [9.971, 3.126, 1.493], [7.707, 5.368, 10.069]], "Sr": [[3.123, 11.163, 9.299], [4.91, 8.414, 3.62], [3.872, 2.599, 0.733], [2.762, 0.585, 5.647], [6.751, 7.247, 7.722], [11.323, 8.257, 8.877], [6.42, 5.061, 2.274], [8.609, 3.649, 5.531], [10.081, 10.608, 1.774], [8.241, 10.116, 5.508], [2.638, 5.073, 3.48], [5.591, 3.178, 8.296], [10.752, 1.16, 8.296]]}}, "structure_relaxed_by_dft": {"cubic_cell_side_angstrom": 11.37, "positions_angstrom": {"O": [[6.69, 3.367, 3.895], [7.87, 6.416, 11.242], [2.844, 8.406, 6.127], [3.859, 10.559, 7.074], [0.328, 6.245, 2.614], [2.199, 2.781, 2.662], [10.477, 7.345, 11.085], [2.024, 7.687, 3.781], [8.33, 3.947, 10.52], [10.675, 6.139, 7.299], [6.215, 3.204, 0.582], [9.447, 10.938, 10.888], [0.303, 11.237, 6.155], [1.751, 5.12, 11.198], [8.715, 2.223, 0.965], [2.199, 6.682, 8.346], [8.961, 8.808, 3.636], [11.128, 5.279, 9.474], [1.842, 1.529, 7.981], [5.196, 0.518, 1.984], [5.238, 0.81, 8.956], [6.686, 5.287, 6.204], [10.984, 2.043, 2.133], [6.806, 2.158, 6.258], [8.488, 8.579, 9.922], [3.769, 10.56, 3.891], [10.045, 1.748, 5.995], [0.336, 9.014, 2.096], [4.752, 5.872, 4.291], [3.502, 2.96, 9.613], [10.778, 3.976, 0.416], [0.179, 4.095, 3.749], [7.396, 1.665, 10.064], [9.968, 11.368, 4.232], [1.909, 5.993, 5.794], [6.962, 7.399, 2.871], [3.675, 6.832, 10.497], [4.924, 1.383, 4.431], [0.154, 7.925, 5.716], [0.868, 3.02, 9.823], [6.446, 10.53, 3.883], [10.025, 10.197, 8.423], [9.415, 4.185, 2.619], [0.645, 1.532, 4.42], [2.08, 4.135, 7.662], [6.326, 5.297, 9.289], [8.812, 5.862, 8.846], [7.495, 10.706, 8.943], [5.561, 8.627, 6.072], [6.126, 10.988, 11.207], [3.684, 0.112, 0.141], [8.538, 8.503, 1.238], [3.943, 5.161, 1.279], [4.806, 9.454, 1.305], [2.301, 7.214, 1.336], [10.022, 5.84, 4.82], [2.138, 8.934, 9.609], [9.231, 6.524, 2.545], [4.679, 3.581, 5.642], [9.847, 3.781, 7.83], [4.221, 5.66, 6.98], [4.367, 8.254, 8.339], [8.877, 7.823, 6.394]], "P": [[8.397, 7.815, 2.672], [10.095, 5.15, 8.337], [4.887, 10.85, 0.818], [10.855, 0.717, 5.212]], "Si": [[1.101, 7.693, 2.341], [0.461, 4.363, 10.651], [10.412, 5.434, 3.236], [5.872, 2.565, 5.017], [3.117, 7.734, 9.266], [1.709, 7.589, 5.364], [8.923, 10.165, 9.604], [2.62, 5.585, 7.226], [4.22, 9.042, 6.842], [2.168, 2.898, 8.754], [6.493, 0.325, 9.754], [10.155, 7.034, 5.934], [2.98, 6.086, 0.387], [0.713, 2.643, 3.208], [5.125, 11.354, 3.591], [8.953, 7.678, 11.223], [7.559, 2.713, 11.281], [5.179, 5.181, 5.678], [9.935, 3.115, 1.503], [7.698, 5.343, 10.037]], "Sr": [[3.095, 11.171, 9.221], [4.833, 8.382, 3.587], [3.852, 2.6, 0.704], [2.702, 0.563, 5.573], [6.774, 7.226, 7.689], [11.312, 8.194, 9.021], [6.381, 5.075, 2.247], [8.597, 3.657, 5.479], [9.983, 10.594, 1.873], [8.045, 10.079, 5.52], [2.616, 5.062, 3.443], [5.611, 3.14, 8.262], [10.73, 1.19, 8.274]]}}, "run_times": ["melt and quench on the learned potential PET-MAD-S 1.6 (with VASP's single points, to correct its pressure), 6 runs (96 to 103 atoms): 4,514 to 7,765 s each on 4 vCPUs (AMD EPYC, Intel Xeon).", "r²SCAN+rVV10 relaxation in VASP, 6 runs (96 to 103 atoms): 545 to 1,300 s each on 16 vCPUs (AMD EPYC, Intel Xeon).", "r²SCAN response to a field in VASP, 4 runs (96 to 103 atoms): 1,524 to 2,954 s each on 16 vCPUs (AMD EPYC).", "r²SCAN+rVV10 force constants in VASP, 4 runs (96 to 103 atoms): 515 to 1,137 s each on 16 vCPUs (AMD EPYC, Intel Xeon).", "r²SCAN+rVV10 elastic constants in VASP, 6 runs (96 to 103 atoms): 571 to 1,494 s each on 16 vCPUs (AMD EPYC, Intel Xeon).", "HSE06 levels in VASP, 4 runs (96 to 103 atoms): 217 to 241 s each on 16 vCPUs (AMD EPYC, Intel Xeon).", "r²SCAN optical spectrum in VASP, 4 runs (96 to 103 atoms): 470 to 1,238 s each on 16 vCPUs (AMD EPYC, Intel Xeon)."]}